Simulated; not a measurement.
{"formula": "YN", "space_group": "Fm-3m", "property": "electronic permittivity and Born charges", "method": {"name": "HSE06 perturbation theory, with the ions held, on the structure from r²SCAN", "program": "dft", "known_error": "In our tests of HSE06 on 19 crystals without moments, the electronic permittivity was typically 2% from the measured one, and at worst 35% too low."}, "notes": ["The indices and the reflectance, at normal incidence, hold well below the gap and above the vibrations, and the polarisability is by Clausius and Mossotti's relation.", "The structure's stability wasn't tested in HSE06."], "caution": "Some of these results are doubtful; see the notes after them.", "structure": {"cell": {"a": 4.896}, "sites": [["Y", "4a", 0, 0, 0], ["N", "4b", 0.5, 0.5, 0.5]], "relaxed_in": "r²SCAN", "starting_structure": "a measured one from the Crystallography Open Database"}, "values": {"electronic_permittivity": 7.99, "refractive_index": 2.83, "principal_refractive_indices": [2.826, 2.826, 2.826], "birefringence": 0.0, "reflectance_below_the_gap": 0.228, "electronic_polarisability_Å3_per_formula_unit": 4.9, "electronic_permittivity_tensor": [[7.99, 0, 0], [0, 7.99, 0], [0, 0, 7.99]], "born_charges_e": [{"site": "Y", "mean": 4.1}, {"site": "N", "mean": -4.1}]}, "ground_state": {"method": "r²SCAN", "program": "dft", "energy_above_hull_meV_per_atom": 0, "magnetic_order": "none"}, "notes_on_the_results": {"notes": ["Where the gap without exact exchange is narrow or closed, as it is here, HSE06's electronic permittivity can be far off.", "The remaining notes are on the crystal's structure and ground state.", "At its size, the gap in r²SCAN is typically 20 to 40% too narrow, by our tests, and can be under half the real one."]}, "run_times": {"this_property": ["HSE06 single point (2 atoms, 7×7×7 k-mesh): 5 s on 16 vCPUs (AMD EPYC).", "HSE06 DFPT permittivity and Born charges with their ground state (2 atoms, 7×7×7 k-mesh, 8×8×8 k-mesh for the field's response in a reduced basis, 4×4×4 k-mesh for the exact exchange in that response): 28 s on 16 vCPUs (Intel Xeon).", "Together these used 8.8 vCPU-minutes."]}}